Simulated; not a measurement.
{"material": "amorphous Al₀.₇Si₀.₃O₀.₆₆N₀.₆₆ on GaN", "family": "amorphous insulators on GaN and silicon carbide", "design": {"channel": "GaN", "host": "Al", "guest": "Si", "share": 0.3, "nitrogen": 0.5}, "what": "one periodic stack of amorphous Al₀.₇Si₀.₃O₀.₆₆N₀.₆₆ and GaN(0001), with two interfaces", "formula": "Al42Ga120H18N164O42Si18", "method": "Quenched from the melt with the learned potential PET-MAD, and partly relaxed in r²SCAN with the channel's inner planes held. The barriers use this stack's line-up, HSE06 edges for the channel, and dielectric-dependent PBE0 edges for the vibrating glass. The channel is two mirrored halves, whose backs are capped with hydrogen and face each other across a gap.", "check_against_measurements": {"summary": "Barriers for holes were compared with 18 photoemission values from three groups, mostly of simple oxides on GaN. A change of insulator within one group's values was 0.63 eV off, against 1.03 eV for predicting no change, but among the metal oxides alone it was hardly better than predicting no change. Barriers for electrons failed the same check (1.6 eV off, no better than no change), and oxynitrides, the interface's own dipole and the other properties are unchecked.", "properties": {"barrier for holes": {"bar": "missed, with an error in a change of 0.63 eV, where 0.5 was allowed and predicting no change gives 1.03", "least_change_taken_as_resolved": "0.65 eV"}}, "failed": {"barrier for electrons": "an error in a change of 1.63 eV, against a bar of 0.50 and 1.60 for predicting no change"}}, "known_limit": "Against 12 measured cases on GaN and SiC, ten of this method's conduction edges were within about 0.8 eV, as often high as low. MgO's was about 3 eV too low, and that of an oxide of Al and Ti 1.5 eV too high. So a change in the barrier for electrons between insulators was no better than predicting none.", "caveats": ["By our own rule, a cell is partly crystallised if its cations' strongest Bragg peak is over half a perfect crystal's. Glassy ones have 0.15 to 0.4 of it, and some lie between.", "The hybrid's gaps of these glasses can miss those of real films by about 2 eV either way. Silica's is 9.9 eV against a measured 8.9 (Afanas'ev and Stesmans, 2000), and MgO's barriers on GaN are 2.3 eV for holes and 0.1 for electrons, against a measured 1.2 and 2.8 (Supardan and colleagues, 2019)."], "against_photoemission": "This very pair wasn't compared. In the check's Al₂O₃ on GaN, the insulator's conduction edge over the channel's valence edge is 0.13 eV above the median of 3 series of measurements (whose values span 0.8 eV), and the barrier for holes is within 0.1 eV of the median of 2 series of measurements (whose values span 0.8 eV). Nitrogen moves the valence edge, and this design may miss by another amount.", "quench_ps": 13.8, "partly_crystallised": false, "strongest_bragg_peak_of_the_cations": 0.377, "barriers_ev": {"electrons": 1.393, "holes": 0.828}, "r2scan_gap_at_one_k_point_ev": 1.505, "largest_force_left_ev_angstrom": 0.132, "structure_from_learned_potential": {"lattice_angstrom": [[9.567, 5.524, 0.0], [-9.567, 5.524, 0.0], [0.0, 0.0, 45.76]], "sites_fractional": [["Ga", 0.006, 0.5024, 0.6129], ["Ga", 0.1556, 0.8345, 0.6142], ["Ga", 0.9999, 0.005, 0.6141], ["Ga", 0.1712, 0.3333, 0.6136], ["Ga", 0.3335, 0.6714, 0.6115], ["Ga", 0.3341, 0.1699, 0.6139], ["Ga", 0.5014, 0.5037, 0.6146], ["Ga", 0.6618, 0.8372, 0.6129], ["Ga", 0.493, 0.0044, 0.6147], ["Ga", 0.6721, 0.3363, 0.6125], ["Ga", 0.8295, 0.6737, 0.6123], ["Ga", 0.8324, 0.1674, 0.6112], ["N", 0.1655, 0.6715, 0.5994], ["N", 0.3274, 0.0006, 0.5994], ["N", 0.1682, 0.168, 0.5988], ["N", 0.3354, 0.5047, 0.5988], ["N", 0.4974, 0.8406, 0.5992], ["N", 0.5042, 0.3368, 0.5995], ["N", 0.6623, 0.6699, 0.5989], ["N", 0.8299, 0.9998, 0.5989], ["N", 0.6634, 0.1659, 0.5989], ["N", 0.8375, 0.5062, 0.6009], ["N", 0.9937, 0.8361, 0.5978], ["N", 0.0034, 0.3349, 0.5987], ["Ga", 0.1665, 0.6678, 0.5565], ["Ga", 0.3325, 0.0001, 0.5569], ["Ga", 0.1669, 0.1665, 0.5565], ["Ga", 0.3338, 0.5002, 0.5565], ["Ga", 0.5, 0.8349, 0.5564], ["Ga", 0.5001, 0.3337, 0.5568], ["Ga", 0.6655, 0.6667, 0.5564], ["Ga", 0.8333, 0.9994, 0.5564], ["Ga", 0.6656, 0.1657, 0.5563], ["Ga", 0.8341, 0.501, 0.5567], ["Ga", 0.9997, 0.8342, 0.5562], ["Ga", 0.0013, 0.3336, 0.5563], ["N", 0.0, 0.5, 0.5424], ["N", 0.1667, 0.8333, 0.5424], ["N", 0.0, 0.0, 0.5424], ["N", 0.1667, 0.3333, 0.5424], ["N", 0.3333, 0.6667, 0.5424], ["N", 0.3333, 0.1667, 0.5424], ["N", 0.5, 0.5, 0.5424], ["N", 0.6667, 0.8333, 0.5424], ["N", 0.5, 0.0, 0.5424], ["N", 0.6667, 0.3333, 0.5424], ["N", 0.8333, 0.6667, 0.5424], ["N", 0.8333, 0.1667, 0.5424], ["Ga", 0.0, 0.5, 0.4996], ["Ga", 0.1667, 0.8333, 0.4996], ["Ga", 0.0, 0.0, 0.4996], ["Ga", 0.1667, 0.3333, 0.4996], ["Ga", 0.3333, 0.6667, 0.4996], ["Ga", 0.3333, 0.1667, 0.4996], ["Ga", 0.5, 0.5, 0.4996], ["Ga", 0.6667, 0.8333, 0.4996], ["Ga", 0.5, 0.0, 0.4996], ["Ga", 0.6667, 0.3333, 0.4996], ["Ga", 0.8333, 0.6667, 0.4996], ["Ga", 0.8333, 0.1667, 0.4996], ["N", 0.1667, 0.6667, 0.4856], ["N", 0.3333, 1.0, 0.4856], ["N", 0.1667, 0.1667, 0.4856], ["N", 0.3333, 0.5, 0.4856], ["N", 0.5, 0.8333, 0.4856], ["N", 0.5, 0.3333, 0.4856], ["N", 0.6667, 0.6667, 0.4856], ["N", 0.8333, 1.0, 0.4856], ["N", 0.6667, 0.1667, 0.4856], ["N", 0.8333, 0.5, 0.4856], ["N", 0.0, 0.8333, 0.4856], ["N", 1.0, 0.3333, 0.4856], ["Ga", 0.1667, 0.6667, 0.4429], ["Ga", 0.3333, 1.0, 0.4429], ["Ga", 0.1667, 0.1667, 0.4429], ["Ga", 0.3333, 0.5, 0.4429], ["Ga", 0.5, 0.8333, 0.4429], ["Ga", 0.5, 0.3333, 0.4429], ["Ga", 0.6667, 0.6667, 0.4429], ["Ga", 0.8333, 1.0, 0.4429], ["Ga", 0.6667, 0.1667, 0.4429], ["Ga", 0.8333, 0.5, 0.4429], ["Ga", 0.0, 0.8333, 0.4429], ["Ga", 1.0, 0.3333, 0.4429], ["N", 0.0, 0.5, 0.4289], ["N", 0.1667, 0.8333, 0.4289], ["N", 0.0, 0.0, 0.4289], ["N", 0.1667, 0.3333, 0.4289], ["N", 0.3333, 0.6667, 0.4289], ["N", 0.3333, 0.1667, 0.4289], ["N", 0.5, 0.5, 0.4289], ["N", 0.6667, 0.8333, 0.4289], ["N", 0.5, 0.0, 0.4289], ["N", 0.6667, 0.3333, 0.4289], ["N", 0.8333, 0.6667, 0.4289], ["N", 0.8333, 0.1667, 0.4289], ["Ga", 0.0, 0.5, 0.3861], ["Ga", 0.1667, 0.8333, 0.3861], ["Ga", 0.0, 0.0, 0.3861], ["Ga", 0.1667, 0.3333, 0.3861], ["Ga", 0.3333, 0.6667, 0.3861], ["Ga", 0.3333, 0.1667, 0.3861], ["Ga", 0.5, 0.5, 0.3861], ["Ga", 0.6667, 0.8333, 0.3861], ["Ga", 0.5, 0.0, 0.3861], ["Ga", 0.6667, 0.3333, 0.3861], ["Ga", 0.8333, 0.6667, 0.3861], ["Ga", 0.8333, 0.1667, 0.3861], ["N", 0.1667, 0.6667, 0.3721], ["N", 0.3333, 1.0, 0.3721], ["N", 0.1667, 0.1667, 0.3721], ["N", 0.3333, 0.5, 0.3721], ["N", 0.5, 0.8333, 0.3721], ["N", 0.5, 0.3333, 0.3721], ["N", 0.6667, 0.6667, 0.3721], ["N", 0.8333, 1.0, 0.3721], ["N", 0.6667, 0.1667, 0.3721], ["N", 0.8333, 0.5, 0.3721], ["N", 0.0, 0.8333, 0.3721], ["N", 1.0, 0.3333, 0.3721], ["H", 0.3333, 1.0, 0.3498], ["H", 0.1667, 0.1667, 0.3498], ["H", 0.3333, 0.5, 0.3498], ["H", 0.5, 0.8333, 0.3498], ["H", 0.6667, 0.6667, 0.3498], ["H", 0.6667, 0.1667, 0.3498], ["H", 0.8333, 0.5, 0.3498], ["H", 0.0, 0.8333, 0.3498], ["H", 1.0, 0.3333, 0.3498], ["Ga", 0.0004, 0.4911, 0.0006], ["Ga", 0.1772, 0.8298, 0.9999], ["Ga", 0.005, 0.9964, 0.0001], ["Ga", 0.1649, 0.325, 0.0006], ["Ga", 0.3367, 0.655, 0.9961], ["Ga", 0.339, 0.1691, 0.0012], ["Ga", 0.5021, 0.4988, 0.0002], ["Ga", 0.6783, 0.833, 0.0007], ["Ga", 0.5042, 0.9964, 0.9975], ["Ga", 0.6694, 0.3322, 0.0016], ["Ga", 0.837, 0.6655, 0.004], ["Ga", 0.8319, 0.1551, 0.9983], ["N", 0.1707, 0.6597, 0.0133], ["N", 0.3406, 0.0001, 0.0128], ["N", 0.1713, 0.1634, 0.015], ["N", 0.3331, 0.4923, 0.0139], ["N", 0.5025, 0.8285, 0.0114], ["N", 0.5053, 0.3337, 0.0149], ["N", 0.6681, 0.6604, 0.0158], ["N", 0.8416, 0.0012, 0.0157], ["N", 0.668, 0.1629, 0.0125], ["N", 0.8369, 0.4969, 0.0147], ["N", 0.0076, 0.8289, 0.0144], ["N", 0.9971, 0.3247, 0.0139], ["Ga", 0.1677, 0.6656, 0.0561], ["Ga", 0.3347, 0.0002, 0.0564], ["Ga", 0.167, 0.1664, 0.0571], ["Ga", 0.3332, 0.4994, 0.0564], ["Ga", 0.4997, 0.8322, 0.0554], ["Ga", 0.5006, 0.334, 0.0572], ["Ga", 0.6662, 0.6659, 0.0576], ["Ga", 0.8347, 0.0007, 0.0572], ["Ga", 0.667, 0.1654, 0.0562], ["Ga", 0.8341, 0.4994, 0.0575], ["Ga", 0.0016, 0.8339, 0.0571], ["Ga", 0.9993, 0.3315, 0.0566], ["N", 0.0, 0.5, 0.0707], ["N", 0.1667, 0.8333, 0.0707], ["N", 0.0, 0.0, 0.0707], ["N", 0.1667, 0.3333, 0.0707], ["N", 0.3333, 0.6667, 0.0707], ["N", 0.3333, 0.1667, 0.0707], ["N", 0.5, 0.5, 0.0707], ["N", 0.6667, 0.8333, 0.0707], ["N", 0.5, 0.0, 0.0707], ["N", 0.6667, 0.3333, 0.0707], ["N", 0.8333, 0.6667, 0.0707], ["N", 0.8333, 0.1667, 0.0707], ["Ga", 0.0, 0.5, 0.1135], ["Ga", 0.1667, 0.8333, 0.1135], ["Ga", 0.0, 0.0, 0.1135], ["Ga", 0.1667, 0.3333, 0.1135], ["Ga", 0.3333, 0.6667, 0.1135], ["Ga", 0.3333, 0.1667, 0.1135], ["Ga", 0.5, 0.5, 0.1135], ["Ga", 0.6667, 0.8333, 0.1135], ["Ga", 0.5, 0.0, 0.1135], ["Ga", 0.6667, 0.3333, 0.1135], ["Ga", 0.8333, 0.6667, 0.1135], ["Ga", 0.8333, 0.1667, 0.1135], ["N", 0.1667, 0.6667, 0.1275], ["N", 0.3333, 1.0, 0.1275], ["N", 0.1667, 0.1667, 0.1275], ["N", 0.3333, 0.5, 0.1275], ["N", 0.5, 0.8333, 0.1275], ["N", 0.5, 0.3333, 0.1275], ["N", 0.6667, 0.6667, 0.1275], ["N", 0.8333, 1.0, 0.1275], ["N", 0.6667, 0.1667, 0.1275], ["N", 0.8333, 0.5, 0.1275], ["N", 0.0, 0.8333, 0.1275], ["N", 1.0, 0.3333, 0.1275], ["Ga", 0.1667, 0.6667, 0.1703], ["Ga", 0.3333, 1.0, 0.1703], ["Ga", 0.1667, 0.1667, 0.1703], ["Ga", 0.3333, 0.5, 0.1703], ["Ga", 0.5, 0.8333, 0.1703], ["Ga", 0.5, 0.3333, 0.1703], ["Ga", 0.6667, 0.6667, 0.1703], ["Ga", 0.8333, 1.0, 0.1703], ["Ga", 0.6667, 0.1667, 0.1703], ["Ga", 0.8333, 0.5, 0.1703], ["Ga", 0.0, 0.8333, 0.1703], ["Ga", 1.0, 0.3333, 0.1703], ["N", 0.0, 0.5, 0.1843], ["N", 0.1667, 0.8333, 0.1843], ["N", 0.0, 0.0, 0.1843], ["N", 0.1667, 0.3333, 0.1843], ["N", 0.3333, 0.6667, 0.1843], ["N", 0.3333, 0.1667, 0.1843], ["N", 0.5, 0.5, 0.1843], ["N", 0.6667, 0.8333, 0.1843], ["N", 0.5, 0.0, 0.1843], ["N", 0.6667, 0.3333, 0.1843], ["N", 0.8333, 0.6667, 0.1843], ["N", 0.8333, 0.1667, 0.1843], ["Ga", 0.0, 0.5, 0.227], ["Ga", 0.1667, 0.8333, 0.227], ["Ga", 0.0, 0.0, 0.227], ["Ga", 0.1667, 0.3333, 0.227], ["Ga", 0.3333, 0.6667, 0.227], ["Ga", 0.3333, 0.1667, 0.227], ["Ga", 0.5, 0.5, 0.227], ["Ga", 0.6667, 0.8333, 0.227], ["Ga", 0.5, 0.0, 0.227], ["Ga", 0.6667, 0.3333, 0.227], ["Ga", 0.8333, 0.6667, 0.227], ["Ga", 0.8333, 0.1667, 0.227], ["N", 0.1667, 0.6667, 0.241], ["N", 0.3333, 1.0, 0.241], ["N", 0.1667, 0.1667, 0.241], ["N", 0.3333, 0.5, 0.241], ["N", 0.5, 0.8333, 0.241], ["N", 0.5, 0.3333, 0.241], ["N", 0.6667, 0.6667, 0.241], ["N", 0.8333, 1.0, 0.241], ["N", 0.6667, 0.1667, 0.241], ["N", 0.8333, 0.5, 0.241], ["N", 0.0, 0.8333, 0.241], ["N", 1.0, 0.3333, 0.241], ["H", 0.3333, 1.0, 0.2633], ["H", 0.1667, 0.1667, 0.2633], ["H", 0.3333, 0.5, 0.2633], ["H", 0.5, 0.8333, 0.2633], ["H", 0.6667, 0.6667, 0.2633], ["H", 0.6667, 0.1667, 0.2633], ["H", 0.8333, 0.5, 0.2633], ["H", 0.0, 0.8333, 0.2633], ["H", 1.0, 0.3333, 0.2633], ["N", 0.2659, 0.7486, 0.7627], ["Al", 0.6458, 0.6763, 0.67], ["O", 0.1776, 0.8538, 0.8186], ["Al", 0.864, 0.9842, 0.9413], ["O", 0.6831, 0.1433, 0.7219], ["N", 0.0972, 0.9561, 0.8588], ["Al", 0.5191, 0.3578, 0.9442], ["Al", 0.701, 0.3209, 0.7247], ["O", 0.3356, 0.2301, 0.8565], ["N", 0.8611, 0.8718, 0.7579], ["O", 0.3751, 0.1012, 0.8118], ["N", 0.6358, 0.7907, 0.8574], ["N", 0.154, 0.942, 0.7661], ["Si", 0.0157, 0.6626, 0.8925], ["N", 0.4352, 0.0459, 0.7591], ["N", 0.1218, 0.8471, 0.6541], ["N", 0.95, 0.2832, 0.7008], ["O", 0.0393, 0.4728, 0.7554], ["O", 0.0264, 0.4767, 0.654], ["Al", 0.5321, 0.1967, 0.6683], ["Si", 0.1044, 0.9834, 0.8949], ["Si", 0.6628, 0.0532, 0.9339], ["O", 0.7463, 0.5913, 0.8581], ["N", 0.9851, 0.4722, 0.9575], ["Si", 0.8462, 0.1476, 0.7234], ["O", 0.6358, 0.1892, 0.8038], ["O", 0.4565, 0.5106, 0.8519], ["O", 0.105, 0.5989, 0.8067], ["N", 0.0374, 0.9955, 0.9594], ["N", 0.5102, 0.4997, 0.6565], ["Al", 0.7379, 0.6984, 0.8304], ["O", 0.1051, 0.6609, 0.7118], ["Al", 0.2846, 0.4408, 0.7269], ["Al", 0.5394, 0.9858, 0.7369], ["N", 0.8228, 0.1325, 0.9554], ["N", 0.9875, 0.0042, 0.6551], ["Al", 0.5031, 0.0456, 0.8247], ["O", 0.0293, 0.8114, 0.9088], ["O", 0.3941, 0.368, 0.7947], ["N", 0.1834, 0.8177, 0.9574], ["O", 0.8294, 0.4535, 0.8031], ["O", 0.6037, 0.0527, 0.8542], ["N", 0.6673, 0.7332, 0.7096], ["Al", 0.4859, 0.5493, 0.7828], ["N", 0.5223, 0.5172, 0.9583], ["N", 0.0222, 0.3239, 0.8105], ["Si", 0.9884, 0.1755, 0.8868], ["Al", 0.2258, 0.7315, 0.8329], ["Al", 0.9861, 0.3056, 0.9445], ["Si", 0.0921, 0.6271, 0.7711], ["Al", 0.1866, 0.169, 0.941], ["N", 0.9167, 0.785, 0.8123], ["Si", 0.624, 0.7738, 0.8969], ["O", 0.1736, 0.3262, 0.7546], ["N", 0.4546, 0.8181, 0.7103], ["Al", 0.3228, 0.7163, 0.8961], ["O", 0.8183, 0.7154, 0.6529], ["Al", 0.4521, 0.6583, 0.8426], ["O", 0.8486, 0.181, 0.6514], ["Al", 0.8638, 0.3379, 0.6704], ["Al", 0.943, 0.6546, 0.7167], ["O", 0.0067, 0.3049, 0.9066], ["Si", 0.2838, 0.031, 0.7412], ["Al", 0.7968, 0.9813, 0.7772], ["N", 0.3006, 0.6084, 0.9556], ["N", 0.7477, 0.8335, 0.9645], ["Al", 0.3802, 0.5216, 0.9352], ["Si", 0.3585, 0.3486, 0.6664], ["N", 0.2093, 0.3494, 0.6547], ["Al", 0.1572, 0.6357, 0.948], ["Si", 0.7132, 0.3341, 0.8253], ["O", 0.123, 0.2816, 0.9606], ["O", 0.3614, 0.2132, 0.9611], ["O", 0.8269, 0.1028, 0.8749], ["N", 0.0125, 0.063, 0.9081], ["Al", 0.5135, 0.2136, 0.7807], ["N", 0.4291, 0.6492, 0.8033], ["Al", 0.7655, 0.5333, 0.7781], ["Al", 0.2741, 0.7895, 0.7208], ["Si", 0.6923, 0.5398, 0.891], ["N", 0.4035, 0.871, 0.8112], ["O", 0.5123, 0.0134, 0.9542], ["Al", 0.3755, 0.265, 0.8941], ["Si", 0.0048, 0.1693, 0.8221], ["O", 0.6991, 0.3125, 0.6534], ["Al", 0.6928, 0.6707, 0.9483], ["N", 0.8354, 0.0252, 0.8165], ["O", 0.3309, 0.2031, 0.7482], ["Si", 0.9775, 0.8527, 0.6667], ["N", 0.6245, 0.3754, 0.7565], ["Al", 0.3364, 0.9638, 0.9321], ["O", 0.547, 0.2721, 0.7036], ["Al", 0.7212, 0.9783, 0.8475], ["Si", 0.036, 0.8097, 0.838], ["Al", 0.2821, 0.9853, 0.67], ["O", 0.674, 0.3667, 0.9601], ["O", 0.4469, 0.6592, 0.9047], ["N", 0.8176, 0.3436, 0.8523], ["N", 0.2879, 0.9614, 0.7094], ["Al", 0.2921, 0.9241, 0.7873], ["O", 0.8552, 0.5442, 0.906], ["Si", 0.836, 0.8627, 0.7199], ["Al", 0.8374, 0.4885, 0.945], ["N", 0.464, 0.0003, 0.6577], ["Al", 0.4744, 0.8372, 0.6689], ["O", 0.3254, 0.6763, 0.6535], ["N", 0.8538, 0.46, 0.707], ["O", 0.37, 0.8833, 0.9038], ["O", 0.2066, 0.5086, 0.7046], ["Al", 0.7327, 0.1955, 0.8768], ["N", 0.0481, 0.6793, 0.8569], ["O", 0.3111, 0.6772, 0.8582], ["N", 0.4482, 0.5642, 0.7443], ["N", 0.127, 0.1367, 0.8061], ["N", 0.9504, 0.6626, 0.7614], ["N", 0.3632, 0.1913, 0.6568], ["O", 0.3537, 0.3562, 0.7036], ["Al", 0.0167, 0.3124, 0.7716], ["O", 0.0693, 0.2079, 0.8562], ["N", 0.9446, 0.8127, 0.7034], ["N", 0.8494, 0.0144, 0.7067], ["N", 0.5783, 0.8627, 0.7607], ["N", 0.5627, 0.3818, 0.9036], ["Al", 0.4791, 0.3482, 0.7281], ["N", 0.7008, 0.6808, 0.9085], ["O", 0.675, 0.1758, 0.9124], ["O", 0.3039, 0.3437, 0.9186], ["Al", 0.1972, 0.5035, 0.6657], ["Al", 0.4382, 0.3722, 0.8331], ["N", 0.2648, 0.0779, 0.9126], ["O", 0.5824, 0.3547, 0.8277], ["Al", 0.2184, 0.092, 0.8332], ["Al", 0.0275, 0.4689, 0.715], ["O", 0.8586, 0.6577, 0.9588], ["Al", 0.9427, 0.122, 0.674], ["Si", 0.5385, 0.7348, 0.7299], ["O", 0.6129, 0.8101, 0.6536], ["Al", 0.2355, 0.238, 0.777], ["Si", 0.4268, 0.777, 0.7844], ["O", 0.1336, 0.6322, 0.9082], ["N", 0.68, 0.9236, 0.9169], ["Al", 0.9692, 0.44, 0.8258], ["Al", 0.0247, 0.8291, 0.9495], ["O", 0.6603, 0.5993, 0.796], ["Si", 0.9771, 0.8338, 0.7747], ["N", 0.8681, 0.1535, 0.7594]]}, "structure_after_r2scan": {"lattice_angstrom": [[9.567, 5.524, 0.0], [-9.567, 5.524, 0.0], [0.0, 0.0, 45.76]], "sites_fractional": [["Ga", 0.0041, 0.5024, 0.6129], ["Ga", 0.1536, 0.8353, 0.6143], ["Ga", 0.9982, 0.0059, 0.6145], ["Ga", 0.1705, 0.3344, 0.6136], ["Ga", 0.3323, 0.6717, 0.6115], ["Ga", 0.3324, 0.1705, 0.614], ["Ga", 0.5007, 0.5044, 0.6145], ["Ga", 0.6602, 0.8374, 0.6131], ["Ga", 0.4911, 0.0047, 0.6146], ["Ga", 0.6705, 0.3366, 0.6123], ["Ga", 0.8284, 0.6747, 0.6123], ["Ga", 0.8313, 0.168, 0.6113], ["N", 0.1642, 0.6719, 0.5995], ["N", 0.3257, 0.0013, 0.5994], ["N", 0.1669, 0.1686, 0.599], ["N", 0.3349, 0.5058, 0.5987], ["N", 0.496, 0.8408, 0.5992], ["N", 0.5029, 0.3372, 0.5995], ["N", 0.6615, 0.6709, 0.5989], ["N", 0.8284, 0.0002, 0.5991], ["N", 0.6625, 0.1665, 0.5988], ["N", 0.8363, 0.507, 0.6009], ["N", 0.9922, 0.8372, 0.5979], ["N", 0.0023, 0.3355, 0.5987], ["Ga", 0.1663, 0.6679, 0.5566], ["Ga", 0.3322, 0.0002, 0.5569], ["Ga", 0.1667, 0.1666, 0.5567], ["Ga", 0.3337, 0.5004, 0.5565], ["Ga", 0.4998, 0.8349, 0.5565], ["Ga", 0.4999, 0.3337, 0.5568], ["Ga", 0.6654, 0.6669, 0.5564], ["Ga", 0.8331, 0.9994, 0.5566], ["Ga", 0.6654, 0.1657, 0.5563], ["Ga", 0.834, 0.5013, 0.5568], ["Ga", 0.9995, 0.8344, 0.5562], ["Ga", 0.0012, 0.3336, 0.5563], ["N", 0.0, 0.5, 0.5424], ["N", 0.1667, 0.8333, 0.5424], ["N", 0.0, 0.0, 0.5424], ["N", 0.1667, 0.3333, 0.5424], ["N", 0.3333, 0.6667, 0.5424], ["N", 0.3333, 0.1667, 0.5424], ["N", 0.5, 0.5, 0.5424], ["N", 0.6667, 0.8333, 0.5424], ["N", 0.5, 0.0, 0.5424], ["N", 0.6667, 0.3333, 0.5424], ["N", 0.8333, 0.6667, 0.5424], ["N", 0.8333, 0.1667, 0.5424], ["Ga", 0.0, 0.5, 0.4996], ["Ga", 0.1667, 0.8333, 0.4996], ["Ga", 0.0, 0.0, 0.4996], ["Ga", 0.1667, 0.3333, 0.4996], ["Ga", 0.3333, 0.6667, 0.4996], ["Ga", 0.3333, 0.1667, 0.4996], ["Ga", 0.5, 0.5, 0.4996], ["Ga", 0.6667, 0.8333, 0.4996], ["Ga", 0.5, 0.0, 0.4996], ["Ga", 0.6667, 0.3333, 0.4996], ["Ga", 0.8333, 0.6667, 0.4996], ["Ga", 0.8333, 0.1667, 0.4996], ["N", 0.1667, 0.6667, 0.4856], ["N", 0.3333, 1.0, 0.4856], ["N", 0.1667, 0.1667, 0.4856], ["N", 0.3333, 0.5, 0.4856], ["N", 0.5, 0.8333, 0.4856], ["N", 0.5, 0.3333, 0.4856], ["N", 0.6667, 0.6667, 0.4856], ["N", 0.8333, 1.0, 0.4856], ["N", 0.6667, 0.1667, 0.4856], ["N", 0.8333, 0.5, 0.4856], ["N", 0.0, 0.8333, 0.4856], ["N", 1.0, 0.3333, 0.4856], ["Ga", 0.1667, 0.6667, 0.4429], ["Ga", 0.3333, 1.0, 0.4429], ["Ga", 0.1667, 0.1667, 0.4429], ["Ga", 0.3333, 0.5, 0.4429], ["Ga", 0.5, 0.8333, 0.4429], ["Ga", 0.5, 0.3333, 0.4429], ["Ga", 0.6667, 0.6667, 0.4429], ["Ga", 0.8333, 1.0, 0.4429], ["Ga", 0.6667, 0.1667, 0.4429], ["Ga", 0.8333, 0.5, 0.4429], ["Ga", 0.0, 0.8333, 0.4429], ["Ga", 1.0, 0.3333, 0.4429], ["N", 0.0, 0.5, 0.4289], ["N", 0.1667, 0.8333, 0.4289], ["N", 0.0, 0.0, 0.4289], ["N", 0.1667, 0.3333, 0.4289], ["N", 0.3333, 0.6667, 0.4289], ["N", 0.3333, 0.1667, 0.4289], ["N", 0.5, 0.5, 0.4289], ["N", 0.6667, 0.8333, 0.4289], ["N", 0.5, 0.0, 0.4289], ["N", 0.6667, 0.3333, 0.4289], ["N", 0.8333, 0.6667, 0.4289], ["N", 0.8333, 0.1667, 0.4289], ["Ga", 0.0, 0.5, 0.3861], ["Ga", 0.1667, 0.8333, 0.3861], ["Ga", 0.0, 0.0, 0.3861], ["Ga", 0.1667, 0.3333, 0.3861], ["Ga", 0.3333, 0.6667, 0.3861], ["Ga", 0.3333, 0.1667, 0.3861], ["Ga", 0.5, 0.5, 0.3861], ["Ga", 0.6667, 0.8333, 0.3861], ["Ga", 0.5, 0.0, 0.3861], ["Ga", 0.6667, 0.3333, 0.3861], ["Ga", 0.8333, 0.6667, 0.3861], ["Ga", 0.8333, 0.1667, 0.3861], ["N", 0.1667, 0.6667, 0.3721], ["N", 0.3333, 1.0, 0.3721], ["N", 0.1667, 0.1667, 0.3721], ["N", 0.3333, 0.5, 0.3721], ["N", 0.5, 0.8333, 0.3721], ["N", 0.5, 0.3333, 0.3721], ["N", 0.6667, 0.6667, 0.3721], ["N", 0.8333, 1.0, 0.3721], ["N", 0.6667, 0.1667, 0.3721], ["N", 0.8333, 0.5, 0.3721], ["N", 0.0, 0.8333, 0.3721], ["N", 1.0, 0.3333, 0.3721], ["H", 0.3333, 1.0, 0.3498], ["H", 0.1667, 0.1667, 0.3498], ["H", 0.3333, 0.5, 0.3498], ["H", 0.5, 0.8333, 0.3498], ["H", 0.6667, 0.6667, 0.3498], ["H", 0.6667, 0.1667, 0.3498], ["H", 0.8333, 0.5, 0.3498], ["H", 0.0, 0.8333, 0.3498], ["H", 1.0, 0.3333, 0.3498], ["Ga", 0.9982, 0.4916, 0.0005], ["Ga", 0.1758, 0.8306, 0.9998], ["Ga", 0.0026, 0.9965, 0.9997], ["Ga", 0.163, 0.3252, 0.0006], ["Ga", 0.3348, 0.6552, 0.996], ["Ga", 0.3372, 0.1701, 0.0012], ["Ga", 0.5008, 0.4999, 0.0001], ["Ga", 0.6784, 0.8332, 0.0003], ["Ga", 0.503, 0.9974, 0.9974], ["Ga", 0.6679, 0.3333, 0.0016], ["Ga", 0.8348, 0.6676, 0.0033], ["Ga", 0.83, 0.1554, 0.9984], ["N", 0.1695, 0.6603, 0.0132], ["N", 0.3397, 0.0011, 0.0127], ["N", 0.1698, 0.1641, 0.015], ["N", 0.3315, 0.4925, 0.0138], ["N", 0.502, 0.8295, 0.0112], ["N", 0.504, 0.3345, 0.0148], ["N", 0.6662, 0.6603, 0.016], ["N", 0.8404, 0.0024, 0.0158], ["N", 0.6668, 0.164, 0.0125], ["N", 0.8355, 0.4985, 0.0145], ["N", 0.0063, 0.8295, 0.0143], ["N", 0.9958, 0.3255, 0.0138], ["Ga", 0.1675, 0.6656, 0.0561], ["Ga", 0.3346, 0.0004, 0.0562], ["Ga", 0.1667, 0.1664, 0.057], ["Ga", 0.333, 0.4994, 0.0564], ["Ga", 0.4998, 0.8323, 0.0552], ["Ga", 0.5004, 0.3343, 0.0571], ["Ga", 0.666, 0.6659, 0.0577], ["Ga", 0.8347, 0.0009, 0.0571], ["Ga", 0.6668, 0.1656, 0.0561], ["Ga", 0.8339, 0.4999, 0.0572], ["Ga", 0.0013, 0.8337, 0.0569], ["Ga", 0.9991, 0.3316, 0.0565], ["N", 0.0, 0.5, 0.0707], ["N", 0.1667, 0.8333, 0.0707], ["N", 0.0, 0.0, 0.0707], ["N", 0.1667, 0.3333, 0.0707], ["N", 0.3333, 0.6667, 0.0707], ["N", 0.3333, 0.1667, 0.0707], ["N", 0.5, 0.5, 0.0707], ["N", 0.6667, 0.8333, 0.0707], ["N", 0.5, 0.0, 0.0707], ["N", 0.6667, 0.3333, 0.0707], ["N", 0.8333, 0.6667, 0.0707], ["N", 0.8333, 0.1667, 0.0707], ["Ga", 0.0, 0.5, 0.1135], ["Ga", 0.1667, 0.8333, 0.1135], ["Ga", 0.0, 0.0, 0.1135], ["Ga", 0.1667, 0.3333, 0.1135], ["Ga", 0.3333, 0.6667, 0.1135], ["Ga", 0.3333, 0.1667, 0.1135], ["Ga", 0.5, 0.5, 0.1135], ["Ga", 0.6667, 0.8333, 0.1135], ["Ga", 0.5, 0.0, 0.1135], ["Ga", 0.6667, 0.3333, 0.1135], ["Ga", 0.8333, 0.6667, 0.1135], ["Ga", 0.8333, 0.1667, 0.1135], ["N", 0.1667, 0.6667, 0.1275], ["N", 0.3333, 1.0, 0.1275], ["N", 0.1667, 0.1667, 0.1275], ["N", 0.3333, 0.5, 0.1275], ["N", 0.5, 0.8333, 0.1275], ["N", 0.5, 0.3333, 0.1275], ["N", 0.6667, 0.6667, 0.1275], ["N", 0.8333, 1.0, 0.1275], ["N", 0.6667, 0.1667, 0.1275], ["N", 0.8333, 0.5, 0.1275], ["N", 0.0, 0.8333, 0.1275], ["N", 1.0, 0.3333, 0.1275], ["Ga", 0.1667, 0.6667, 0.1703], ["Ga", 0.3333, 1.0, 0.1703], ["Ga", 0.1667, 0.1667, 0.1703], ["Ga", 0.3333, 0.5, 0.1703], ["Ga", 0.5, 0.8333, 0.1703], ["Ga", 0.5, 0.3333, 0.1703], ["Ga", 0.6667, 0.6667, 0.1703], ["Ga", 0.8333, 1.0, 0.1703], ["Ga", 0.6667, 0.1667, 0.1703], ["Ga", 0.8333, 0.5, 0.1703], ["Ga", 0.0, 0.8333, 0.1703], ["Ga", 1.0, 0.3333, 0.1703], ["N", 0.0, 0.5, 0.1843], ["N", 0.1667, 0.8333, 0.1843], ["N", 0.0, 0.0, 0.1843], ["N", 0.1667, 0.3333, 0.1843], ["N", 0.3333, 0.6667, 0.1843], ["N", 0.3333, 0.1667, 0.1843], ["N", 0.5, 0.5, 0.1843], ["N", 0.6667, 0.8333, 0.1843], ["N", 0.5, 0.0, 0.1843], ["N", 0.6667, 0.3333, 0.1843], ["N", 0.8333, 0.6667, 0.1843], ["N", 0.8333, 0.1667, 0.1843], ["Ga", 0.0, 0.5, 0.227], ["Ga", 0.1667, 0.8333, 0.227], ["Ga", 0.0, 0.0, 0.227], ["Ga", 0.1667, 0.3333, 0.227], ["Ga", 0.3333, 0.6667, 0.227], ["Ga", 0.3333, 0.1667, 0.227], ["Ga", 0.5, 0.5, 0.227], ["Ga", 0.6667, 0.8333, 0.227], ["Ga", 0.5, 0.0, 0.227], ["Ga", 0.6667, 0.3333, 0.227], ["Ga", 0.8333, 0.6667, 0.227], ["Ga", 0.8333, 0.1667, 0.227], ["N", 0.1667, 0.6667, 0.241], ["N", 0.3333, 1.0, 0.241], ["N", 0.1667, 0.1667, 0.241], ["N", 0.3333, 0.5, 0.241], ["N", 0.5, 0.8333, 0.241], ["N", 0.5, 0.3333, 0.241], ["N", 0.6667, 0.6667, 0.241], ["N", 0.8333, 1.0, 0.241], ["N", 0.6667, 0.1667, 0.241], ["N", 0.8333, 0.5, 0.241], ["N", 0.0, 0.8333, 0.241], ["N", 1.0, 0.3333, 0.241], ["H", 0.3333, 1.0, 0.2633], ["H", 0.1667, 0.1667, 0.2633], ["H", 0.3333, 0.5, 0.2633], ["H", 0.5, 0.8333, 0.2633], ["H", 0.6667, 0.6667, 0.2633], ["H", 0.6667, 0.1667, 0.2633], ["H", 0.8333, 0.5, 0.2633], ["H", 0.0, 0.8333, 0.2633], ["H", 1.0, 0.3333, 0.2633], ["N", 0.2597, 0.7476, 0.7627], ["Al", 0.6432, 0.6779, 0.6704], ["O", 0.171, 0.8535, 0.8188], ["Al", 0.8603, 0.983, 0.9412], ["O", 0.6793, 0.1435, 0.7225], ["N", 0.0923, 0.956, 0.859], ["Al", 0.5161, 0.3582, 0.9442], ["Al", 0.6964, 0.3198, 0.7248], ["O", 0.3342, 0.2304, 0.8562], ["N", 0.8538, 0.8705, 0.7581], ["O", 0.3689, 0.0975, 0.8123], ["N", 0.6309, 0.7884, 0.8574], ["N", 0.1463, 0.9391, 0.7662], ["Si", 0.011, 0.6633, 0.8926], ["N", 0.4284, 0.0495, 0.7595], ["N", 0.1179, 0.8489, 0.6542], ["N", 0.9455, 0.2815, 0.7009], ["O", 0.0333, 0.4726, 0.7554], ["O", 0.0229, 0.4765, 0.654], ["Al", 0.5287, 0.1958, 0.6679], ["Si", 0.0998, 0.9841, 0.8949], ["Si", 0.6586, 0.0518, 0.9338], ["O", 0.7344, 0.5841, 0.8574], ["N", 0.9824, 0.4711, 0.9574], ["Si", 0.8414, 0.1471, 0.7239], ["O", 0.6315, 0.1819, 0.8035], ["O", 0.4513, 0.5077, 0.8517], ["O", 0.0977, 0.5978, 0.8066], ["N", 0.0399, 0.9991, 0.9594], ["N", 0.5097, 0.5017, 0.6563], ["Al", 0.7305, 0.6965, 0.8301], ["O", 0.0989, 0.6605, 0.7118], ["Al", 0.2808, 0.4433, 0.727], ["Al", 0.5332, 0.9882, 0.7377], ["N", 0.819, 0.1314, 0.9554], ["N", 0.9836, 0.006, 0.6555], ["Al", 0.4975, 0.041, 0.8246], ["O", 0.025, 0.8119, 0.9089], ["O", 0.3854, 0.3693, 0.7939], ["N", 0.1799, 0.8177, 0.9572], ["O", 0.8237, 0.4492, 0.8022], ["O", 0.5956, 0.0486, 0.8545], ["N", 0.6593, 0.7326, 0.7099], ["Al", 0.4798, 0.5506, 0.7824], ["N", 0.5204, 0.5192, 0.9581], ["N", 0.0181, 0.3237, 0.8108], ["Si", 0.9819, 0.1742, 0.8868], ["Al", 0.219, 0.7302, 0.8328], ["Al", 0.983, 0.3047, 0.9444], ["Si", 0.0855, 0.6269, 0.7711], ["Al", 0.1848, 0.1705, 0.9411], ["N", 0.9096, 0.7833, 0.8125], ["Si", 0.619, 0.7736, 0.8968], ["O", 0.1678, 0.3276, 0.7544], ["N", 0.4489, 0.8216, 0.7105], ["Al", 0.3176, 0.7174, 0.8957], ["O", 0.8153, 0.7178, 0.6526], ["Al", 0.4461, 0.6558, 0.8429], ["O", 0.8456, 0.1821, 0.6513], ["Al", 0.8597, 0.3386, 0.6708], ["Al", 0.9361, 0.6526, 0.7167], ["O", 0.0016, 0.3048, 0.9064], ["Si", 0.2761, 0.0299, 0.7416], ["Al", 0.7904, 0.9813, 0.7774], ["N", 0.2975, 0.6088, 0.9557], ["N", 0.7595, 0.8328, 0.9656], ["Al", 0.3769, 0.5227, 0.9351], ["Si", 0.3582, 0.3521, 0.6664], ["N", 0.2099, 0.3531, 0.6546], ["Al", 0.154, 0.6358, 0.9479], ["Si", 0.7067, 0.3291, 0.824], ["O", 0.1203, 0.2824, 0.9606], ["O", 0.3588, 0.2156, 0.9612], ["O", 0.8206, 0.1021, 0.8749], ["N", 0.0055, 0.061, 0.908], ["Al", 0.5087, 0.2168, 0.7825], ["N", 0.4249, 0.6496, 0.8037], ["Al", 0.7579, 0.5315, 0.7779], ["Al", 0.2672, 0.7898, 0.7209], ["Si", 0.6854, 0.5379, 0.8907], ["N", 0.395, 0.8683, 0.8109], ["O", 0.5086, 0.014, 0.9542], ["Al", 0.3711, 0.2663, 0.8937], ["Si", 0.9997, 0.1682, 0.8222], ["O", 0.6956, 0.312, 0.6532], ["Al", 0.691, 0.672, 0.9479], ["N", 0.8301, 0.0243, 0.8168], ["O", 0.3175, 0.1998, 0.7475], ["Si", 0.9731, 0.8536, 0.667], ["N", 0.6163, 0.3732, 0.7561], ["Al", 0.3323, 0.9647, 0.932], ["O", 0.5423, 0.2666, 0.7035], ["Al", 0.7156, 0.9763, 0.8476], ["Si", 0.0296, 0.809, 0.8383], ["Al", 0.2777, 0.9865, 0.6704], ["O", 0.6709, 0.3674, 0.9601], ["O", 0.4414, 0.6595, 0.9045], ["N", 0.8075, 0.3413, 0.8518], ["N", 0.2799, 0.9613, 0.7096], ["Al", 0.2851, 0.9236, 0.7876], ["O", 0.8511, 0.5445, 0.9059], ["Si", 0.8284, 0.8608, 0.7202], ["Al", 0.8341, 0.487, 0.9446], ["N", 0.4598, 0.0009, 0.6576], ["Al", 0.4709, 0.8388, 0.6692], ["O", 0.3227, 0.6775, 0.6535], ["N", 0.8486, 0.4582, 0.7067], ["O", 0.3653, 0.8843, 0.9037], ["O", 0.201, 0.5081, 0.7044], ["Al", 0.7255, 0.1935, 0.8766], ["N", 0.042, 0.6786, 0.8571], ["O", 0.3056, 0.6771, 0.8581], ["N", 0.4376, 0.5732, 0.7449], ["N", 0.1221, 0.1359, 0.8063], ["N", 0.9431, 0.6612, 0.7613], ["N", 0.3605, 0.1929, 0.6569], ["O", 0.3554, 0.362, 0.7038], ["Al", 0.0122, 0.3136, 0.7717], ["O", 0.0641, 0.2069, 0.8564], ["N", 0.9363, 0.8101, 0.7034], ["N", 0.8423, 0.0127, 0.7071], ["N", 0.5726, 0.8655, 0.7609], ["N", 0.5583, 0.3807, 0.9036], ["Al", 0.4693, 0.3351, 0.7279], ["N", 0.6959, 0.6798, 0.9082], ["O", 0.6704, 0.175, 0.9124], ["O", 0.3006, 0.3449, 0.9185], ["Al", 0.1941, 0.5052, 0.6657], ["Al", 0.4325, 0.3713, 0.8321], ["N", 0.2608, 0.0794, 0.9124], ["O", 0.5722, 0.3477, 0.8221], ["Al", 0.214, 0.0906, 0.8332], ["Al", 0.0231, 0.4684, 0.7151], ["O", 0.8581, 0.6551, 0.9585], ["Al", 0.935, 0.1209, 0.6747], ["Si", 0.5318, 0.7386, 0.7302], ["O", 0.6088, 0.8106, 0.6537], ["Al", 0.2274, 0.2384, 0.7769], ["Si", 0.4193, 0.7743, 0.7843], ["O", 0.1296, 0.6334, 0.9082], ["N", 0.6745, 0.9207, 0.9176], ["Al", 0.9623, 0.438, 0.8257], ["Al", 0.0203, 0.8294, 0.9498], ["O", 0.6534, 0.5977, 0.7956], ["Si", 0.9694, 0.8321, 0.7749], ["N", 0.8644, 0.1539, 0.7598]]}, "definitions": "The barrier for holes is the channel's valence edge less the insulator's, and that for electrons is the insulator's conduction edge less the channel's. By our own rule, the glass's valence edge passes over one filled level for every 20 anions, which in oxides usually puts it 0.2 to 0.7 eV under the highest, and with nitrogen can put it further. Its conduction edge passes over up to as many empty levels that are spread over fewer than ten atoms.", "run_times": ["r²SCAN and HSE06 on the channel's crystal (4 atoms): 11 s on 16 vCPUs (Intel Xeon).", "melt, quench and vibrations of the glass with PET-MAD, 6 runs (130 atoms): 1,244 to 4,023 s each on 4 vCPUs (AMD EPYC, Intel Xeon).", "r²SCAN relaxation of the glass in the DFT code, 6 runs (130 atoms): 96 to 415 s each on 16 vCPUs (AMD EPYC, Intel Xeon).", "levels of the glass in the DFT code, once with HSE06 and twice with dielectric-dependent PBE0, 6 runs (130 atoms): 107 to 414 s each on 16 vCPUs (AMD EPYC, Intel Xeon).", "melt and quench of the insulator on the channel with PET-MAD, 10 runs (314 atoms): 701 to 1,709 s each on 16 vCPUs (AMD EPYC, Intel Xeon).", "r²SCAN relaxation of the stack in the DFT code, 10 runs (404 atoms): 307 to 1,190 s each on 16 vCPUs (AMD EPYC, Intel Xeon)."]}